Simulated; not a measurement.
{"property": "hyperfine couplings of a paramagnetic defect, as ESR and ENDOR would see them", "host": "monoclinic ZrO₂", "formula": "ZrO2", "defect": "Ge on a site of Zr next to a vacancy of O", "symbol": "Ge_Zr–v_O", "charge": -1, "spin_S": "1/2", "lies_on": "site 2 of O's 2 kinds (3 Zr at a mean 2.09 Å in the crystal)", "method": "Every coupling is calculated by DFT, and not measured, in the plane-wave PAW program VASP 6.6.1 (a patched build), with the tensors as in Szász, Hornos, Marsman and Gali (Phys. Rev. B 88, 075202). Each is under its method's name: the screened hybrid HSE06; DD-PBE0, an unscreened hybrid with a share of 1/ε∞ = 0.206 of exact exchange (with ε∞ from r²SCAN in our DFT code); the meta-GGA r²SCAN; or the GGA PBEsol. With less exact exchange a trapped carrier tends to spread further. The cell has 144 sites, on r²SCAN's lattice from our DFT code, with the Γ point alone, a cutoff of 400 eV and the PAW files Ge_d_GW, O and Zr_sv_GW. The starting structure and the spin came from an earlier search over sites, shapes and spins, in r²SCAN and HSE06 in our DFT code. HSE06 relaxed it at that spin, aiming at forces under 0.05 eV/Å. Each method was then made self-consistent at that one structure and spin, from HSE06's orbitals. The contact term includes VASP's perturbative term for the core's polarisation at O, which VASP finds with a GGA's potential in every method. It leaves out the frozen core's polarisation at Ge and Zr. The calculation is scalar-relativistic, with no spin–orbit coupling, and so has no g shift and no orbital term. It has no vibrations either. Nuclear spins, moments and abundances are from EasySpin's table, after Stone (IAEA INDC(NDS)-0658 and 0650).", "lab_check": "For nuclei other than transition-metal guests' own, the method passed its check against 73 measured couplings of 45 centres: HSE06's median error in a coupling's size was 7%, with 65 within 30%. DD-PBE0's was 7%, r²SCAN's 10% and PBEsol's 19%. HSE06's median error in 16 measured quadrupole couplings' sizes was 8%, and 58 of 71 centres had the point group of their source's model. Signs weren't checked, and many of the measured values were read from abstracts or from others' tables. Another 8 measured centres have no finished calculation.", "known_error": "In tests in HSE06 on a few centres, the largest coupling of the atom with the most spin changed by up to 7% in a cell twice as large (5 centres, in SiC, AlN, Si₃N₄ and HfO₂), by up to 3% with a higher cutoff and finer grids (9 centres), and by under 1% when relaxed further (10). In the first two of those tests, weaker couplings changed by up to 11% and 6%. All of those were at the Γ point. For five more centres in smaller cells of InGaZnO₄, In₂O₃ and ZnO, three of them at a mean-value point, the higher cutoff and finer grids changed none by over 4%. In narrower gaps the spin reaches further, and the errors are larger: for Se⁺ in Si, in PBEsol, 512 sites on a mesh changed the nearest Si's coupling by about 20%, and a weaker one by over a factor of two. Each PAW file was tested on a few small radicals or free ions, against all-electron X2C in PySCF in the same functional, with the coupling's operator by our own code. Each isotope below has VASP's error in a for the worst test with s-like spin, and for the worst with pure p or d spin, whose a comes from polarisation alone, where there was such a test. Those errors are percentages of the all-electron HSE06 value, and a positive one lies on the side away from zero. With p or d spin, much of r²SCAN's and PBEsol's difference from HSE06 in a is this error in the core's treatment, so b and the atoms' spins compare the functionals more fairly. The field gradients weren't tested in that way. Quadrupole couplings of B, Zn, Ga, Ge and In may be somewhat off. Searching 61 defects again, with three times the random moves, found a lower state at 7 of their 183 stable charges (4%).", "definitions": "Couplings are for H = S·A·I, with the state's whole spin S, and include the sign of the isotope's magnetic moment. The isotropic part a is the contact term. The axial part b is half of the dipolar principal value of largest size, so an axial tensor has a + 2b along its axis and a − b across it. At g = 2, 28.0 MHz splits a line by 1 mT. Vzz is the electric field gradient's principal value of largest size, and η is |Vxx − Vyy|/|Vzz|. In the methods other than HSE06, b and Vzz are from the principal values whose axes lie nearest to HSE06's. An atom's spin is the net spin, in electrons, of all the space that is nearer to it than to any other atom, so a vacancy's is shared among its neighbours. The parts by angular momentum are those within its PAW sphere, which misses much of a diffuse orbital and can take in some of a neighbour's. Places are in Å from the defect's middle. They and the axes are in the Cartesian frame of the primitive cell below. A small v is a vacancy.", "notes": ["A small a of Zr is rough, and wasn't used in finding the point group. The couplings were calculated with VASP's fine grid doubled. "], "structure_in_HSE06": {"in_words": "One Ge lies 0.70 Å from a 7-fold site of Zr, with 2 O at 1.88 to 1.93 Å. A 3-fold site of O is empty, 1.45 Å from the Ge.", "atoms_as_element_x_y_z_spin": ["Ge 0.52 -0.50 0.09 0.44", "O -0.04 -2.09 0.93 0.04", "O 0.37 -1.29 -1.67 0.02", "Zr -1.76 2.10 0.67 0.08", "Zr -1.32 -0.19 -2.11 0.17", "O -2.68 0.98 -0.98 0.05", "O -0.92 1.29 2.45 0.01", "O 1.99 1.02 1.75 0.03", "O -0.09 1.33 -2.68 0.01", "O 2.44 1.09 -1.09 0.02", "O 0.03 3.04 0.85 0.00", "O 2.92 -1.82 -0.94 0.02", "O 2.44 -1.76 1.97 0.02", "O -2.39 -1.73 -0.79 0.02"]}, "spin_on_all_atoms_by_element": {"HSE06": {"Ge": 0.44, "O": 0.27, "Zr": 0.29}, "DD-PBE0": {"Ge": 0.44, "O": 0.27, "Zr": 0.29}, "r²SCAN": {"Ge": 0.44, "O": 0.27, "Zr": 0.29}, "PBEsol": {"Ge": 0.41, "O": 0.29, "Zr": 0.31}}, "isotopes": {"⁷³Ge": {"I": "9/2", "γ/2π_MHz/T": -1.49, "Q_barn": -0.19, "natural_abundance_percent": 7.73, "tests_on_radicals": {"with s-like spin": {"all_electron_a_in_HSE06_MHz": -209, "VASP's_error_percent": {"HSE06": -3, "r²SCAN": -4, "PBEsol": 0}}, "with pure p spin": {"all_electron_a_in_HSE06_MHz": -60.2, "VASP's_error_percent": {"HSE06": -12, "r²SCAN": -18, "PBEsol": 1}}, "VASP's_error_in_b_in_HSE06_percent": -1}}, "⁹¹Zr": {"I": "5/2", "γ/2π_MHz/T": -3.975, "Q_barn": -0.176, "natural_abundance_percent": 11.22, "tests_on_radicals": {"with pure d spin": {"all_electron_a_in_HSE06_MHz": 241, "VASP's_error_percent": {"HSE06": 16, "r²SCAN": 58}}, "with s-like spin": {"all_electron_a_in_HSE06_MHz": -255, "VASP's_error_percent": {"HSE06": -12, "r²SCAN": -9, "PBEsol": -10}}, "VASP's_error_in_b_in_HSE06_percent": 0}}, "¹⁷O": {"I": "5/2", "γ/2π_MHz/T": -5.774, "Q_barn": -0.0256, "natural_abundance_percent": 0.038, "tests_on_radicals": {"with s-like spin": {"all_electron_a_in_HSE06_MHz": -275, "VASP's_error_percent": {"HSE06": 3, "r²SCAN": 15, "PBEsol": 6}}, "with pure p spin": {"all_electron_a_in_HSE06_MHz": -58.8, "VASP's_error_percent": {"HSE06": 5, "r²SCAN": 69, "PBEsol": 19}}, "VASP's_error_in_b_in_HSE06_percent": 2}}}, "about_the_shells": "No symmetry was imposed on the runs. The approximate point group has those of the crystal's operations that keep the nearby atoms within 0.07 Å (0.2 Å in a flexible network, if its bonds match), and the main spins and their couplings within 15%, in HSE06 or on a mesh if one was run. Spins and tensors are averaged over it, since the supercell and its k-point often have less symmetry than the defect. Where they split like nuclei by more than that, the group found is too low. A shell is the nuclei of one element that lie about as far from the defect's middle and whose principal values match within about 5% of the largest, by symmetry or by chance. Its values are their mean, and its place, neighbours and axis are those of one of them. Only the defect's own atoms, those with the most spin and the most strongly coupled are given, and none that lies nearly as close to the defect's image in the next cell. The values are for one frozen structure, whose spin can be gathered on fewer atoms than ESR finds. A real centre that hops or tunnels between like distortions shows their average, and one on another of the host's sites may differ.", "approximate_point_group": "C1", "shells": [{"nucleus": "⁷³Ge", "count": 1, "role": "the defect's own and the one with the most spin in HSE06", "place_Å": "0.52 -0.50 0.09", "neighbours": "2 O at 1.88 to 1.93 Å", "spin_on_each_atom": {"HSE06": 0.444, "DD-PBE0": 0.438, "r²SCAN": 0.436, "PBEsol": 0.406}, "spin_in_its_sphere_in_HSE06": {"s": 0.078, "p": 0.206, "d": 0.002}, "isotropic_a_MHz": {"HSE06": -254, "DD-PBE0": -247, "r²SCAN": -246, "PBEsol": -223}, "axial_b_MHz": {"HSE06": -23.3, "DD-PBE0": -23.1, "r²SCAN": -23.9, "PBEsol": -21.4}, "principal_values_in_HSE06_MHz": [-300, -232, -229], "axis_of_b_in_HSE06": "0.97 -0.06 0.22", "quadrupole_coupling_eQVzz/h_MHz": {"HSE06": -46.3, "DD-PBE0": -45.1, "r²SCAN": -46.5, "PBEsol": -38.8}, "η_in_HSE06": 0.46}, {"nucleus": "⁹¹Zr", "count": 1, "place_Å": "-1.32 -0.19 -2.11", "from_the_nearest_atom_with_the_most_spin_Å": 2.89, "neighbours": "6 O at 2.04 to 2.28 Å", "spin_on_each_atom": {"HSE06": 0.172, "DD-PBE0": 0.172, "r²SCAN": 0.17, "PBEsol": 0.165}, "spin_in_its_sphere_in_HSE06": {"s": 0.014, "p": 0.005, "d": 0.095, "f": 0.001}, "isotropic_a_MHz": {"HSE06": -22.9, "DD-PBE0": -17.6, "r²SCAN": -23.4, "PBEsol": -17.7}, "axial_b_MHz": {"HSE06": -10.8, "DD-PBE0": -10.8, "r²SCAN": -10.3, "PBEsol": -10.8}, "principal_values_in_HSE06_MHz": [-44.4, -15.9, -8.33], "axis_of_b_in_HSE06": "0.34 0.28 0.90", "quadrupole_coupling_eQVzz/h_MHz": {"HSE06": 40.1, "DD-PBE0": 40.0, "r²SCAN": 40.2, "PBEsol": 39.5}, "η_in_HSE06": 0.95}, {"nucleus": "⁹¹Zr", "count": 1, "place_Å": "-1.76 2.10 0.67", "from_the_nearest_atom_with_the_most_spin_Å": 3.5, "neighbours": "6 O at 2.03 to 2.19 Å", "spin_on_each_atom": {"HSE06": 0.076, "DD-PBE0": 0.077, "r²SCAN": 0.075, "PBEsol": 0.08}, "spin_in_its_sphere_in_HSE06": {"s": 0.007, "p": 0.003, "d": 0.027}, "isotropic_a_MHz": {"HSE06": -25.2, "DD-PBE0": -24.4, "r²SCAN": -23.5, "PBEsol": -28.0}, "axial_b_MHz": {"HSE06": -4.74, "DD-PBE0": -4.84, "r²SCAN": -4.66, "PBEsol": -5.02}, "principal_values_in_HSE06_MHz": [-34.7, -22.0, -19.0], "axis_of_b_in_HSE06": "0.70 -0.67 -0.27", "quadrupole_coupling_eQVzz/h_MHz": {"HSE06": -67.0, "DD-PBE0": -66.8, "r²SCAN": -67.0, "PBEsol": -65.0}, "η_in_HSE06": 0.36}, {"nucleus": "¹⁷O", "count": 1, "place_Å": "1.99 1.02 1.75", "from_the_nearest_atom_with_the_most_spin_Å": 2.69, "neighbours": "3 Zr at 2.07 to 2.13 Å", "spin_on_each_atom": {"HSE06": 0.031, "DD-PBE0": 0.031, "r²SCAN": 0.031, "PBEsol": 0.03}, "spin_in_its_sphere_in_HSE06": {"s": 0.003, "p": 0.016}, "isotropic_a_MHz": {"HSE06": -26.7, "DD-PBE0": -26.1, "r²SCAN": -28.0, "PBEsol": -22.9}, "core's_part_of_a_in_HSE06_MHz": 2.28, "axial_b_MHz": {"HSE06": -3.41, "DD-PBE0": -3.39, "r²SCAN": -3.63, "PBEsol": -3.26}, "principal_values_in_HSE06_MHz": [-33.5, -23.3, -23.2], "axis_of_b_in_HSE06": "0.43 0.65 0.63", "quadrupole_coupling_eQVzz/h_MHz": {"HSE06": 0.9, "DD-PBE0": 0.87, "r²SCAN": 0.83, "PBEsol": 0.69}, "η_in_HSE06": 0.45}, {"nucleus": "¹⁷O", "count": 1, "place_Å": "-0.04 -2.09 0.93", "from_the_nearest_atom_with_the_most_spin_Å": 1.88, "neighbours": "1 Ge at 1.88 Å and 2 Zr at 2.05 to 2.16 Å", "spin_on_each_atom": {"HSE06": 0.036, "DD-PBE0": 0.036, "r²SCAN": 0.036, "PBEsol": 0.036}, "spin_in_its_sphere_in_HSE06": {"s": 0.002, "p": 0.021}, "isotropic_a_MHz": {"HSE06": -18.6, "DD-PBE0": -18.1, "r²SCAN": -21.0, "PBEsol": -15.5}, "core's_part_of_a_in_HSE06_MHz": 3.55, "axial_b_MHz": {"HSE06": -5.66, "DD-PBE0": -5.64, "r²SCAN": -5.71, "PBEsol": -5.17}, "principal_values_in_HSE06_MHz": [-29.9, -13.5, -12.2], "axis_of_b_in_HSE06": "0.89 0.42 -0.16", "quadrupole_coupling_eQVzz/h_MHz": {"HSE06": -3.34, "DD-PBE0": -3.3, "r²SCAN": -3.25, "PBEsol": -3.17}, "η_in_HSE06": 0.44}, {"nucleus": "¹⁷O", "count": 1, "place_Å": "2.92 -1.82 -0.94", "from_the_nearest_atom_with_the_most_spin_Å": 2.93, "neighbours": "3 Zr at 2.07 to 2.16 Å", "spin_on_each_atom": {"HSE06": 0.025, "DD-PBE0": 0.024, "r²SCAN": 0.025, "PBEsol": 0.024}, "spin_in_its_sphere_in_HSE06": {"s": 0.002, "p": 0.009}, "isotropic_a_MHz": {"HSE06": -14.4, "DD-PBE0": -14.2, "r²SCAN": -16.1, "PBEsol": -12.8}, "core's_part_of_a_in_HSE06_MHz": 1.35, "axial_b_MHz": {"HSE06": -2.08, "DD-PBE0": -2.09, "r²SCAN": -2.29, "PBEsol": -1.94}, "principal_values_in_HSE06_MHz": [-18.6, -12.4, -12.3], "axis_of_b_in_HSE06": "0.74 -0.45 -0.50", "quadrupole_coupling_eQVzz/h_MHz": {"HSE06": 0.9, "DD-PBE0": 0.85, "r²SCAN": 0.75, "PBEsol": 0.68}, "η_in_HSE06": 0.38}, {"nucleus": "¹⁷O", "count": 1, "place_Å": "2.44 1.09 -1.09", "from_the_nearest_atom_with_the_most_spin_Å": 2.76, "neighbours": "3 Zr at 2.06 to 2.16 Å", "spin_on_each_atom": {"HSE06": 0.017, "DD-PBE0": 0.017, "r²SCAN": 0.017, "PBEsol": 0.017}, "spin_in_its_sphere_in_HSE06": {"s": 0.001, "p": 0.005}, "isotropic_a_MHz": {"HSE06": -11.7, "DD-PBE0": -11.4, "r²SCAN": -12.6, "PBEsol": -9.38}, "core's_part_of_a_in_HSE06_MHz": 0.72, "axial_b_MHz": {"HSE06": -1.39, "DD-PBE0": -1.37, "r²SCAN": -1.52, "PBEsol": -1.18}, "principal_values_in_HSE06_MHz": [-14.5, -10.3, -10.2], "axis_of_b_in_HSE06": "0.36 0.78 -0.50", "quadrupole_coupling_eQVzz/h_MHz": {"HSE06": -0.92, "DD-PBE0": -0.94, "r²SCAN": -1.01, "PBEsol": -1.03}, "η_in_HSE06": 0.4}, {"nucleus": "¹⁷O", "count": 1, "place_Å": "2.44 -1.76 1.97", "from_the_nearest_atom_with_the_most_spin_Å": 2.97, "neighbours": "3 Zr at 2.08 to 2.16 Å", "spin_on_each_atom": {"HSE06": 0.017, "DD-PBE0": 0.017, "r²SCAN": 0.017, "PBEsol": 0.016}, "spin_in_its_sphere_in_HSE06": {"s": 0.001, "p": 0.005}, "isotropic_a_MHz": {"HSE06": -8.46, "DD-PBE0": -8.27, "r²SCAN": -9.51, "PBEsol": -7.05}, "core's_part_of_a_in_HSE06_MHz": 0.68, "axial_b_MHz": {"HSE06": -1.23, "DD-PBE0": -1.22, "r²SCAN": -1.4, "PBEsol": -1.03}, "principal_values_in_HSE06_MHz": [-10.9, -7.25, -7.2], "axis_of_b_in_HSE06": "0.43 -0.53 0.74", "quadrupole_coupling_eQVzz/h_MHz": {"HSE06": 1.99, "DD-PBE0": 1.94, "r²SCAN": 1.86, "PBEsol": 1.71}, "η_in_HSE06": 0.31}], "agreement_between_methods": {"about": "Each is against HSE06. The overlap is 1 − Σ|s − s′|/Σ(|s| + |s′|) over all atoms, and is 1 where their spins are the same. The counts and the mean are over the shells above that have a principal value of 5 MHz or more in HSE06, and the mean is of the changes' sizes, in the principal value whose axis lies nearest to that of HSE06's largest. DD-PBE0 has nearly HSE06's share of exact exchange in this host, so their agreement is little test.", "DD-PBE0": {"overlap_of_the_atoms'_spins": 0.99, "shells_with_the_same_sign_of_a": "8 of 8", "same_strongest_shell": true, "mean_change_in_the_largest_principal_value_percent": 3}, "r²SCAN": {"overlap_of_the_atoms'_spins": 0.99, "shells_with_the_same_sign_of_a": "8 of 8", "same_strongest_shell": true, "mean_change_in_the_largest_principal_value_percent": 7}, "PBEsol": {"overlap_of_the_atoms'_spins": 0.95, "shells_with_the_same_sign_of_a": "8 of 8", "same_strongest_shell": true, "mean_change_in_the_largest_principal_value_percent": 13}}, "host_crystal": {"space_group": "P2_1/c", "primitive_cell_Å": ["5.1534 0.0000 -0.0098", "0.0000 5.2249 0.0000", "-0.8617 0.0000 5.2606"], "supercell_matrix": [[-1, -2, -1], [1, -2, 1], [-2, 1, 1]], "nearest_image_Å": 12.5}, "run_times": ["a rough start in PBEsol or PBEsol+U, an HSE06 relaxation, and the couplings in HSE06 and then in the three other methods, in VASP (143 atoms): 7,968 s on 16 vCPUs (Intel Xeon)."]}